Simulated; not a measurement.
{"formula": "NaMgSbSe3", "space_group": "P2_1/m", "property": "electric field gradients and quadrupole couplings", "method": {"name": "r²SCAN+rVV10", "program": "dft", "known_error": "In our tests on 74 crystals, 83 quadrupole couplings of various elements lay typically 10% from the measured ones, and within 25% four times in five, though small ones can be far off."}, "notes": ["The gradients are for atoms at rest. Vzz is the tensor's principal value of largest size. A coupling is the size of eQVzz/h, for the isotope's tabulated quadrupole moment Q (Stone, IAEA, INDC(NDS)-0833, 2021). A site's number counts its element's sites in the structure's order.", "Spin–orbit coupling is left out, which can move the gradients at and beside Sb. In our tests it moved some heavy elements' by next to nothing, and Bi's in Bi₂Se₃ by over half.", "The remaining notes are on the crystal's structure and ground state.", "The gap in r²SCAN+rVV10 is typically 20 to 30% too narrow, by our tests.", "With spin–orbit coupling a gap in r²SCAN+rVV10 is usually too narrow, so it needn't be nearer the real one than the gap without."], "caution": "The crystal's structure or ground state is in some doubt; see the notes after the results.", "structure": {"cell": {"a": 7.089, "b": 4.007, "c": 9.969, "beta": 90.8}, "sites": [["Na", "2e", 0.0821, 0.25, 0.1815], ["Mg", "2e", 0.742, 0.25, 0.4953], ["Sb", "2e", 0.4037, 0.25, 0.8276], ["Se", "2e", 0.4175, 0.25, 0.3471], ["Se", "2e", 0.7453, 0.25, 1.0094], ["Se", "2e", 1.1004, 0.25, 0.646]], "relaxed_in": "r²SCAN+rVV10", "starting_structure": "a calculated one from the Alexandria database"}, "values": {"sites": {"Na": {"Vzz_1e21_V_per_m2": -0.41, "asymmetry": 0.42, "isotope": "23Na", "quadrupole_coupling_size_MHz": 1.03, "highest_NQR_line_MHz": 0.528}, "Mg": {"Vzz_1e21_V_per_m2": 0.6, "asymmetry": 0.35, "isotope": "25Mg", "quadrupole_coupling_size_MHz": 2.9, "highest_NQR_line_MHz": 0.85}, "Sb": {"Vzz_1e21_V_per_m2": 1.6, "asymmetry": 0.54, "Vzz_axis": "at 52° to its shortest bond (to Se)", "isotope": "121Sb", "quadrupole_coupling_size_MHz": 21.0, "highest_NQR_line_MHz": 6.0}, "Se1": {"Vzz_1e21_V_per_m2": -12.5, "asymmetry": 0.36}, "Se2": {"Vzz_1e21_V_per_m2": -9.29, "asymmetry": 0.27}, "Se3": {"Vzz_1e21_V_per_m2": 19.7, "asymmetry": 0.01}}}, "ground_state": {"method": "r²SCAN+rVV10", "program": "dft", "energy_above_hull_meV_per_atom": 34, "magnetic_order": "none"}, "notes_on_the_results": {"notes": ["By Löwdin's projections, Sb's p orbital along the axis of Vzz holds 0.78 electrons, and the two across it 0.80 each on average. These counts move charge from anions to cations, so they compare only between sites with like neighbours, and to about 0.03 electron. In our tests an imbalance of under 0.2 electron followed the gradient poorly.", "The remaining notes are on the crystal's structure and ground state.", "The crystal's relaxation moved far from the starting structure."]}, "run_times": {"this_property": ["r²SCAN+rVV10 single point with electric field gradients (12 atoms, 144 k-points): 14 s on 16 vCPUs (Intel Xeon).", "r²SCAN+rVV10 single point (12 atoms, 144 k-points): 20 s on 16 vCPUs (Intel Xeon).", "Together these used 9.1 vCPU-minutes."]}}